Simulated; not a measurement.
{"formula": "RbSH·H2O", "space_group": "Cmc2_1", "property": "effective masses", "method": {"name": "r²SCAN+rVV10 without spin–orbit coupling or phonons, as the bare bands' conductivity masses, averaged over each edge's carriers at 300 K", "program": "The DFT code and BoltzTraP2 26.3.1", "known_error": "We have no test on bands as narrow as its holes', whose masses depend strongly on the functional, and whose real carriers often hop as small polarons, while in our tests the electrons' masses of 12 semiconductors were 8% off HSE06's."}, "notes": ["A carrier's mass is the harmonic mean over directions.", "The distance to the next band is the least at one k-point, among the states within 0.1 eV of the edge.", "The remaining notes are on the crystal's structure and ground state.", "The gap in r²SCAN+rVV10 is typically 20 to 30% too narrow, by our tests."], "caution": "The crystal's structure or ground state is in some doubt; see the notes after the results.", "values": {"electron_mass_mₑ": 0.42, "electron_masses_by_direction_mₑ": {"along a": 0.39, "along b": 0.41, "along c": 0.46}, "electron_density_of_states_mass_mₑ": 0.41, "effective_density_of_conduction_states_at_300_K_per_cm3": 6.6e+18, "conduction_bottom_at": "Γ", "distance_to_the_next_conduction_band_eV": 1.38, "hole_mass_mₑ": 3.8, "hole_masses_by_direction_mₑ": {"along a": 2.3, "along c": 3.2, "along b": 19}, "hole_density_of_states_mass_mₑ": 4.1, "effective_density_of_valence_states_at_300_K_per_cm3": 2e+20, "valence_top_at": "Γ", "distance_to_the_next_valence_band_eV": 0.15}, "structure": {"cell": {"a": 4.852, "b": 11.721, "c": 6.735}, "sites": [["Rb", "4a", 0, 0.1498, 0], ["O", "4a", 0, 0.1925, 0.4404], ["H", "4a", 0, 0.4294, 0.2984], ["H", "8b", 0.158, 0.1471, 0.4893], ["S", "4a", 0, 0.45, 0.1021]], "relaxed_in": "r²SCAN+rVV10", "starting_structure": "a calculated one, made by putting other elements into a structure from the Materials Project or the Crystallography Open Database and relaxing it with the learned potential PET-OMat"}, "ground_state": {"method": "r²SCAN+rVV10", "program": "dft", "energy_above_hull_meV_per_atom": 14, "magnetic_order": "none"}, "notes_on_the_results": {"notes": ["The remaining notes are on the crystal's structure and ground state.", "The crystal's relaxation moved far from the starting structure."]}, "run_times": {"this_property": ["r²SCAN+rVV10 single point with band energies, 5 runs (12 atoms, 48 k-points): from 8 s (bands at 60 k-points) to 22 s (bands at 320 k-points) on 16 vCPUs (Intel Xeon), summing to 67 s.", "r²SCAN+rVV10 single point with band energies (12 atoms, 48 k-points, bands at 27 k-points): 12 s on 4 vCPUs (Intel Xeon).", "BoltzTraP2, band interpolation and Boltzmann transport (12 atoms, 5 bands, 537 irreducible k-points): 20 s on 4 vCPUs (AMD EPYC).", "Together these used 20 vCPU-minutes."]}}